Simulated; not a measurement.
{"formula": "Sr2TiSnO6", "space_group": "Fm-3m", "property": "band gap", "method": {"name": "HSE06, without phonons or spin–orbit coupling, but for the values that name the coupling", "program": "dft"}, "notes": ["The change that spin–orbit coupling makes to the gap is from HSE06 made self-consistent with it."], "structure": {"cell": {"a": 7.968}, "sites": [["Sr", "8c", 0.25, 0.25, 0.25], ["Ti", "4a", 0, 0, 0], ["Sn", "4b", 0.5, 0.5, 0.5], ["O", "24e", 0.2445, 0, 0]], "relaxed_in": "r²SCAN", "starting_structure": "a calculated one from the Materials Project"}, "values": {"band_gap_eV": 4.85, "gap_type": "direct", "valence_top_at": "Γ", "conduction_bottom_at": "Γ", "least_direct_gap_eV": 4.85, "band_gap_with_spin_orbit_eV": 4.83, "least_direct_gap_with_spin_orbit_eV": 4.83}, "ground_state": {"method": "r²SCAN", "program": "dft", "energy_above_hull_meV_per_atom": 16, "band_gap_eV": 3.57, "band_gap_with_spin_orbit_eV": 3.57, "magnetic_order": "none"}, "notes_on_the_results": {"on_the_method": {"known_error": "In our tests on 35 oxides of early transition metals to which it gave over 4 eV, HSE06's gap was always wider than the measured one, mostly an edge of absorption, by 1.0 eV on average."}}, "run_times": {"this_property": ["HSE06 single point (10 atoms, 4×4×4 k-mesh): 6 s on 16 vCPUs (AMD EPYC).", "HSE06 single point with band energies (10 atoms, 3×3×3 k-mesh, bands at 1 k-point): 7 s on 16 vCPUs (AMD EPYC).", "HSE06+SOC single point with band energies (10 atoms, 3×3×3 k-mesh, bands at 1 k-point): 22 s on 16 vCPUs (AMD EPYC).", "Together these used 9.3 vCPU-minutes."]}}